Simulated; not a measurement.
{"formula": "SrSn2Br6·5H2O", "space_group": "C2/c", "property": "electric field gradients and quadrupole couplings", "method": {"name": "r²SCAN+rVV10", "program": "dft", "known_error": "In our tests on 74 crystals, 83 quadrupole couplings of various elements lay typically 10% from the measured ones, and within 25% four times in five, though small ones can be far off."}, "notes": ["The gradients are for atoms at rest. Vzz is the tensor's principal value of largest size. A coupling is the size of eQVzz/h, for the isotope's tabulated quadrupole moment Q (Stone, IAEA, INDC(NDS)-0833, 2021). A site's number counts its element's sites in the structure's order.", "Spin–orbit coupling is left out, which can move the gradients at and beside Sn. In our tests it moved some heavy elements' by next to nothing, and Bi's in Bi₂Se₃ by over half.", "Our tests had no ²H. Where water or a CH₃, NH₃ or NH₄ group turns, a measured coupling is an average, and can be far smaller.", "The remaining notes are on the crystal's structure and ground state.", "The gap in r²SCAN+rVV10 is typically 20 to 30% too narrow, by our tests."], "caution": "Some of these results are doubtful; see the notes after them.", "values": {"sites": {"Sr": {"Vzz_1e21_V_per_m2": 1.45, "asymmetry": 0.57, "isotope": "87Sr", "quadrupole_coupling_size_MHz": 10.7, "highest_NQR_line_MHz": 1.74}, "Sn": {"Vzz_1e21_V_per_m2": -7.31, "asymmetry": 0.37}, "O1": {"Vzz_1e21_V_per_m2": -15.3, "asymmetry": 0.72, "isotope": "17O", "quadrupole_coupling_size_MHz": 9.47, "highest_NQR_line_MHz": 2.63}, "O2": {"Vzz_1e21_V_per_m2": -13.8, "asymmetry": 0.8, "isotope": "17O", "quadrupole_coupling_size_MHz": 8.56, "highest_NQR_line_MHz": 2.34}, "O3": {"Vzz_1e21_V_per_m2": -15.9, "asymmetry": 0.73, "isotope": "17O", "quadrupole_coupling_size_MHz": 9.86, "highest_NQR_line_MHz": 2.73}, "H1": {"Vzz_1e21_V_per_m2": 3.83, "asymmetry": 0.11, "isotope": "2H", "quadrupole_coupling_size_MHz": 0.265, "highest_NQR_line_MHz": 0.206}, "H2": {"Vzz_1e21_V_per_m2": 3.89, "asymmetry": 0.14, "isotope": "2H", "quadrupole_coupling_size_MHz": 0.269, "highest_NQR_line_MHz": 0.211}, "H3": {"Vzz_1e21_V_per_m2": 3.83, "asymmetry": 0.11, "isotope": "2H", "quadrupole_coupling_size_MHz": 0.265, "highest_NQR_line_MHz": 0.206}, "H4": {"Vzz_1e21_V_per_m2": 4.0, "asymmetry": 0.14, "isotope": "2H", "quadrupole_coupling_size_MHz": 0.276, "highest_NQR_line_MHz": 0.217}, "H5": {"Vzz_1e21_V_per_m2": 4.14, "asymmetry": 0.12, "isotope": "2H", "quadrupole_coupling_size_MHz": 0.286, "highest_NQR_line_MHz": 0.223}, "Br1": {"Vzz_1e21_V_per_m2": 16.5, "asymmetry": 0.35, "Vzz_axis": "at 89° to the line to its nearest atom, an H", "isotope": "79Br", "quadrupole_coupling_size_MHz": 123, "highest_NQR_line_MHz": 62.9}, "Br2": {"Vzz_1e21_V_per_m2": 21.0, "asymmetry": 0.54, "Vzz_axis": "towards a neighbouring Sn", "isotope": "79Br", "quadrupole_coupling_size_MHz": 157, "highest_NQR_line_MHz": 82.0}, "Br3": {"Vzz_1e21_V_per_m2": 13.2, "asymmetry": 0.89, "Vzz_axis": "at 89° to the line to its nearest atom, an H", "isotope": "79Br", "quadrupole_coupling_size_MHz": 98.3, "highest_NQR_line_MHz": 55.3}}}, "structure": {"cell": {"a": 14.972, "b": 12.216, "c": 9.267, "beta": 111.25}, "sites": [["Sr", "4e", 0, 0.017, 0.25], ["Sn", "8f", 0.1306, 0.39, 0.9599], ["O", "4e", 0, 0.2215, 0.25], ["O", "8f", 0.0709, 0.0877, 0.5512], ["O", "8f", 0.1766, 0.0807, 0.3184], ["H", "8f", 0.0515, 0.1642, 0.5468], ["H", "8f", 0.0543, 0.2702, 0.2678], ["H", "8f", 0.1405, 0.0926, 0.5851], ["H", "8f", 0.1943, 0.1566, 0.3126], ["H", "8f", 0.2183, 0.0395, 0.2793], ["Br", "8f", 0.0634, 0.3647, 0.5905], ["Br", "8f", 0.1409, 0.1656, 0.953], ["Br", "8f", 0.1924, 0.3673, 0.2866]], "relaxed_in": "r²SCAN+rVV10", "starting_structure": "a calculated one from the Materials Project"}, "ground_state": {"method": "r²SCAN+rVV10", "program": "dft", "energy_above_hull_meV_per_atom": 8, "magnetic_order": "none"}, "notes_on_the_results": {"notes": ["By Löwdin's projections, Br1's p orbital along the axis of Vzz holds 1.69 electrons, and the two across it 1.86 each on average; Br2's p orbital along the axis of Vzz holds 1.65 electrons, and the two across it 1.88 each on average; Br3's p orbital along the axis of Vzz holds 1.72 electrons, and the two across it 1.87 each on average. These counts move charge from anions to cations, so they compare only between sites with like neighbours, and to about 0.03 electron. In our tests such counts followed large changes of a gradient, but not always those of about 10%.", "Where the asymmetry is near 1, Vzz's sign and axis say little.", "The remaining notes are on the crystal's structure and ground state.", "Started from a learned potential's guess instead, DFT relaxes the crystal into another form, with space group C2/c and 16.40 Å³ per atom, which is 8 meV per atom lower.", "The crystal lies 8 meV per atom above another structure of this formula, one from the Materials Project in space group C2/c too but with its atoms arranged differently."]}, "run_times": {"this_property": ["r²SCAN+rVV10 single point with electric field gradients (48 atoms, 48 k-points): 21 s on 16 vCPUs (AMD EPYC).", "r²SCAN+rVV10 single point (48 atoms, 48 k-points): 31 s on 16 vCPUs (AMD EPYC).", "Together these used 14 vCPU-minutes."]}}